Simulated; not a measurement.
{"formula": "Co2RhGa4", "space_group": "I4/mmm", "property": "magnetic moments under pressure", "method": {"name": "r²SCAN, from cells of slightly less and more volume with the shape and atoms relaxed, at 0 K", "program": "dft", "known_error": "In our tests of r²SCAN on three strongly magnetic metals, the net moment's fall with pressure was within 12% of the measured one in two of them, but three times too small in YFe₂, and in 29 crystals whose d ln m/d ln V was 1 or more, another meta-GGA found no magnetic order in half, and typically differed by a factor of two in the rest."}, "notes": ["The remaining notes are on the crystal's structure and ground state.", "r²SCAN puts the magnetic metals Cr, Fe and Co too low in energy beside many of their compounds, so one that has been made can seem unstable, most of all where that element is among its competing phases.", "r²SCAN can give a metal moments that are too large, or that the real one lacks, and can choose the wrong order."], "values": {"log_moment_slope_with_log_volume": 2.66, "hydrostatic_bulk_modulus_GPa": 153}, "structure": {"cell": {"a": 5.849, "c": 5.654}, "sites": [["Co", "4c", 0, 0.5, 0], ["Rh", "2a", 0, 0, 0], ["Ga", "8f", 0.25, 0.25, 0.25]], "relaxed_in": "r²SCAN", "starting_structure": "a calculated one from the Alexandria database"}, "ground_state": {"method": "r²SCAN", "program": "dft", "energy_above_hull_meV_per_atom": 64, "magnetic_order": "antiferromagnetic"}, "notes_on_the_results": {"notes": ["With 2% less and more volume (steps of 0.02 in ln V), and the shape and atoms relaxed, in the same magnetic order, the pressure changes by +3.20 and −2.90 GPa, which is a bulk modulus of 153 GPa. Each 1% of volume changes a by 0.31% and c by 0.38%.", "The integral of the spin density's size, which is 0.39 μB per atom, changes by −5.40% when squeezed and by +5.26% when stretched, so d ln m/d ln V is 2.66."]}, "run_times": {"this_property": ["r²SCAN relaxation in a fixed cell, 5 runs (7 atoms, 864 k-points, spin-polarised, 1 step): 8 to 17 s each on 16 vCPUs, summing to 73 s."]}}